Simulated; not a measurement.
{"reaction": "B(OSiMe3)3 → B(OSiMe3)2 + OSiMe3", "what": "Loss of OSiMe3 from tris(trimethylsiloxy)borane as a radical, in the gas", "ligands": {"OSiMe3": "trimethylsiloxo"}, "about": "Each species is calculated as one uncharged molecule in vacuum, in its lowest form found, whatever its form in a real solid, liquid or vapour. Molecules are chosen to fill series, and some have never been made.", "series": ["Loss of OSiMe3 from M(OSiMe3)3 as a radical, in the gas", "Loss of X from BX3 as a radical, in the gas", "Loss of OSiMe3 from B(OSiMe3)Z2 as a radical, in the gas"], "method": {"program": "The DFT code, in Gaussian basis sets, with all electrons and scalar relativity (X2C).", "structures": "Shapes, conformers and spins were searched with the learned potential OrbMol-v2. The lowest few of each spin were then relaxed in PBE0-D3(BJ), which also gave the harmonic vibrations. That used x2c-TZVPPall on C and H, and the energies' basis on other atoms.", "energies": "Single points on those structures, each with a search for lower electronic states, in x2c-TZVPPall (quadruple zeta from K on) with added diffuse functions, and with no counterpoise correction. Open shells are unrestricted, and so is a singlet where that lowers it. Each species has the spin that is lowest in ωB97M-V, which is the main method. ωB97M(2) is a double hybrid.", "CCSD(T)": "On restricted Hartree–Fock orbitals, in x2c-TZVPPall, plus MP2's change on going to x2c-QZVPPall with added diffuse functions. Hf to Hg instead have cc-pwCVTZ-PP and cc-pwCVQZ-PP, with core potentials. The valence is correlated, with any shells just under it, and the rest is frozen. It isn't extrapolated to a complete basis.", "thermal_terms": "An ideal gas at 1 bar, of rigid rotors with PBE0-D3(BJ)'s unscaled harmonic vibrations. The entropy of modes under about 100 cm⁻¹ is damped by Grimme's formula. Only one conformer counts, so entropies and free energies of floppy molecules are rough. All the methods share these terms, and the spin–orbit shift.", "charges_and_bond_orders": "Intrinsic charges and spin populations come from the DFT code's own form of intrinsic atomic orbitals, and bond orders are Wiberg–Mayer indices in similar orbitals.", "spin_orbit_coupling": "Only degenerate radicals' first-order lowering is counted, from their PBE0 orbitals, or for a free atom from the DFT code's built-in PBE atom."}, "check_against_measurements": "This reaction counts as unchecked, as the check had too few cases like it. On 36 measured main-group bond enthalpies (nearly all to H, halogens or alkyls, and none of them to Ga or In), ωB97M-V is off by a mean of 10 kJ/mol (3.1%), and passes the marks that were set beforehand.", "check_of_the_search": "Of 139 random reactions that were searched again, with 2.5 times the effort and other random starts, 0 of 263 species and 2 of 32 saddles came out over 4 kJ/mol lower. The largest fall in a barrier was 41 kJ/mol (13%). The reaction enthalpies moved by a mean of 0.1 kJ/mol (0.04%). That leaves out 1 whose repeat hadn't ended.", "products_less_reactants": {"enthalpy_at_298_K_kJ_per_mol": {"ωB97M-V": 633.5, "PBE0-D3(BJ)": 606.5, "r²SCAN-D4": 592.7, "ωB97M(2)": 630.0, "CCSD(T)": 633.1}, "agreement": "The 5 values agree on its sign. They span 41 kJ/mol, or 6% of ωB97M-V's.", "its_parts_kJ_per_mol": {"ωB97M-V electronic energy": 647.0, "spin–orbit shift": -0.7, "PBE0-D3(BJ) zero-point energy": -15.6, "heating to 298 K": 2.8}, "PBE0-D3(BJ)_entropy_at_298_K_J_per_mol_K": 223, "ωB97M-V_Gibbs_energy_at_1_bar_kJ_per_mol": {"298 K": 567, "500 K": 519, "700 K": 471}, "D3(BJ)_dispersion's_part_of_PBE0's_value_kJ_per_mol": 23.6}, "the_broken_bond_in_PBE0-D3(BJ)": {"ligand": "OSiMe3", "distances_Å": {"B–O": 1.364}, "bond_order": 1.07, "relaxed_force_constant_N_per_m": 586, "ligand's_intrinsic_charge_e": -0.22, "ligand's_Bader_charge_e": -0.8, "electronic_energy_to_part_the_unrelaxed_fragments_kJ_per_mol": 627, "their_relaxation_afterwards_kJ_per_mol": {"the rest": -6, "the ligand": -2}}, "ceilings_on_the_rate": {"method": "A rough ceiling, as no path was searched: the equilibrium constant, times the rate at which the two products would rejoin if every collision of hard spheres 5 Å across did so, and at most kT/h. A barrier to rejoining, a change of spin or the need to line up makes the real rate lower, perhaps by powers of ten. It's the forward rate alone, in the high-pressure limit, so a small molecule at a reactor's pressure can be far slower, and a surface far faster. The rates aren't checked against measurements, and an error of 10 kJ/mol changes one 8-fold at 300 °C. The methods share their entropies, whose error can be tenfold too, and isn't in the spread.", "200 °C": {"log10_of_the_rate_per_s": {"ωB97M-V": -48.3, "PBE0-D3(BJ)": -45.3, "r²SCAN-D4": -43.8, "ωB97M(2)": -47.9, "CCSD(T)": -48.3}, "spread_across_methods_in_powers_of_ten": 4.5, "in_ωB97M-V": {"set_by": "the products' parting", "ΔH_kJ_per_mol": 633, "log10_of_the_prefactor_of_exp(−ΔH/RT)_per_s": 21.5}}, "300 °C": {"log10_of_the_rate_per_s": {"ωB97M-V": -36.1, "PBE0-D3(BJ)": -33.6, "r²SCAN-D4": -32.3, "ωB97M(2)": -35.7, "CCSD(T)": -36.0}, "spread_across_methods_in_powers_of_ten": 3.7, "in_ωB97M-V": {"set_by": "the products' parting", "ΔH_kJ_per_mol": 632, "log10_of_the_prefactor_of_exp(−ΔH/RT)_per_s": 21.6}}, "400 °C": {"log10_of_the_rate_per_s": {"ωB97M-V": -27.4, "PBE0-D3(BJ)": -25.3, "r²SCAN-D4": -24.3, "ωB97M(2)": -27.2, "CCSD(T)": -27.4}, "spread_across_methods_in_powers_of_ten": 3.2, "in_ωB97M-V": {"set_by": "the products' parting", "ΔH_kJ_per_mol": 631, "log10_of_the_prefactor_of_exp(−ΔH/RT)_per_s": 21.5}}}, "species": [{"species": "B(OSiMe3)3", "name": "tris(trimethylsiloxy)borane", "formula": "C9H27BO3Si3", "spin": "singlet", "starts_relaxed": {"by the learned potential": 48, "by DFT, until clearly higher": 1}, "in_PBE0-D3(BJ)": {"bonds_to_the_centre": [{"ligand": "OSiMe3", "count": 3, "distances_Å": {"B–O": 1.364}, "bond_order": 1.07, "relaxed_force_constant_N_per_m": 586, "ligand's_intrinsic_charge_e": -0.22}], "angles_degrees": {"O–B–O": [120]}, "centre's_charge_e": {"intrinsic": 0.67, "Bader": 2.4}, "dipole_moment_D": 0.01, "highest_filled_level_eV": -8.01, "orbital_gap_eV": 7.66, "zero_point_energy_kJ_per_mol": 925.7, "entropy_at_298_K_J_per_mol_K": 721, "strongest_harmonic_infrared_bands_[cm⁻¹,km/mol]": [[769, 168], [865, 867], [901, 655], [1271, 324], [1385, 1778]], "atoms_Å": "B 0.000 0.000 0.000; C 1.702 -2.507 -1.789; Si 0.448 -1.268 -2.396; C -1.232 -2.058 -2.577; C 0.997 -0.496 -4.001; O 0.352 -0.004 -1.318; H 2.681 -2.040 -1.655; H 1.389 -2.925 -0.830; H 1.817 -3.329 -2.499; H -1.208 -2.866 -3.311; H -1.975 -1.328 -2.905; H -1.560 -2.473 -1.622; H 0.278 0.253 -4.339; H 1.965 -0.005 -3.885; H 1.093 -1.248 -4.787; C -2.363 -0.489 2.562; Si -0.808 -1.448 2.191; C -1.119 -3.283 2.284; C 0.572 -0.947 3.340; O -0.347 -1.166 0.617; H -2.180 0.583 2.468; H -3.165 -0.760 1.872; H -2.714 -0.688 3.578; H -1.432 -3.579 3.288; H -0.216 -3.844 2.033; H -1.905 -3.581 1.585; H 0.313 -1.160 4.380; H 1.492 -1.487 3.106; H 0.771 0.122 3.251; C 0.132 3.778 1.719; Si 0.371 2.715 0.208; C 2.143 2.766 -0.370; C -0.789 3.229 -1.159; O -0.005 1.170 0.701; H 0.355 4.826 1.503; H 0.788 3.455 2.530; H -0.898 3.721 2.077; H 2.822 2.438 0.419; H 2.279 2.111 -1.233; H 2.431 3.779 -0.661; H -1.830 3.172 -0.832; H -0.592 4.256 -1.475; H -0.668 2.576 -2.025"}}, {"species": "B(OSiMe3)2", "name": "bis(trimethylsiloxo)boron", "formula": "C6H18BO2Si2", "spin": "doublet", "⟨S²⟩_in_ωB97M-V": 0.752, "starts_relaxed": {"by the learned potential": 32, "by DFT, until clearly higher": 3}, "in_PBE0-D3(BJ)": {"bonds_to_the_centre": [{"ligand": "OSiMe3", "count": 2, "distances_Å": {"B–O": 1.339}, "bond_order": 1.24, "relaxed_force_constant_N_per_m": 640, "ligand's_intrinsic_charge_e": -0.17}], "angles_degrees": {"O–B–O": [124]}, "centre's_charge_e": {"intrinsic": 0.34, "Bader": 1.64}, "centre's_intrinsic_spin_population": 0.83, "dipole_moment_D": 0.66, "highest_filled_level_eV": -5.05, "orbital_gap_eV": 4.04, "zero_point_energy_kJ_per_mol": 614.7, "entropy_at_298_K_J_per_mol_K": 577, "strongest_harmonic_infrared_bands_[cm⁻¹,km/mol]": [[868, 1028], [1277, 251], [1449, 211], [1455, 427], [1469, 698]], "atoms_Å": "B 0.000 0.000 0.000; C -0.674 2.184 2.621; Si 0.157 2.550 0.994; C 2.006 2.648 1.195; C -0.523 4.099 0.221; O -0.198 1.322 -0.088; H -0.485 2.982 3.344; H -1.755 2.091 2.496; H -0.301 1.248 3.043; H 2.399 1.716 1.608; H 2.284 3.461 1.870; H 2.495 2.825 0.235; H -0.060 4.285 -0.750; H -0.335 4.967 0.858; H -1.601 4.017 0.070; C -0.715 -3.018 -2.738; Si -0.172 -2.536 -1.026; C 1.607 -2.999 -0.725; C -1.284 -3.277 0.272; O -0.319 -0.869 -0.968; H -0.083 -2.548 -3.494; H -0.658 -4.101 -2.875; H -1.746 -2.708 -2.922; H 1.744 -4.081 -0.785; H 2.263 -2.535 -1.465; H 1.929 -2.670 0.265; H -1.243 -4.368 0.246; H -0.982 -2.950 1.269; H -2.322 -2.974 0.116"}}, {"species": "OSiMe3", "name": "trimethylsiloxyl radical", "formula": "C3H9OSi", "smiles": "C[Si](C)(C)[O]", "spin": "doublet", "⟨S²⟩_in_ωB97M-V": 0.754}], "run_times": ["search over shapes, conformers and spins, with the learned potential OrbMol-v2, 3 runs (14 to 43 atoms): 21 to 439 s each on 4 vCPUs (AMD EPYC).", "PBE0-D3(BJ) relaxations and vibrations, in the DFT code, 2 runs (29 to 43 atoms): 279 to 462 s each on 16 vCPUs (AMD EPYC).", "single points in four functionals, with PBE0's charges and bond orders, in the DFT code, 2 runs (29 to 43 atoms): 100 to 347 s each on 16 vCPUs (AMD EPYC).", "PBE0-D3(BJ) relaxations and vibrations, in the DFT code (14 atoms): 65 s on 4 vCPUs (AMD EPYC).", "single points in four functionals, with PBE0's charges and bond orders, in the DFT code (14 atoms): 90 s on 4 vCPUs (AMD EPYC).", "CCSD(T) in a triple-zeta basis, and MP2 in a quadruple-zeta one, in the DFT code, 2 runs (29 to 43 atoms): 68 to 117 s each on one H200.", "CCSD(T) in a triple-zeta basis, and MP2 in a quadruple-zeta one, in the DFT code (14 atoms): 172 s on 16 vCPUs (AMD EPYC).", "PBE0-D3(BJ) single points of the two unrelaxed fragments, in the DFT code (29 atoms): 14 s on 16 vCPUs (AMD EPYC)."]}